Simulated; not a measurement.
{"formula": "Pd3AgAu3", "space_group": "P6_3/m", "property": "optical response and colour of a metal", "method": {"name": "r²SCAN", "program": "dft", "known_error": "In our tests on 21 metals, its reflectance near 633 nm missed the measured one by 4 percentage points in the median, but by 19 to 28 in copper, TiN and AuAl₂, and in an earlier test by 38 in VN."}, "notes": ["The spectrum is that of independent particles, without local fields or spin–orbit coupling. The free electrons' damping isn't calculated, but taken as 0.1 eV. The transitions between bands are smeared by 0.1 eV, and their lifetimes, which would smooth peaks and dips, are left out.", "A reflectance is a flat surface's at normal incidence, and the colour is that of its mirror reflection in daylight. They and ε are means over polarisations. The film is free-standing and has that mean ε, and the sunlight is AM1.5G. The sphere is far smaller than the wavelength, and a value for a range is a mean over photon energy.", "r²SCAN puts the filled d bands of Au too high, so any transitions from them begin too low, in a true metal by some tenths of an eV.", "The lowest plasmon is taken as the first energy at which ε₁ rises through zero with an ε₂ under 2, or under 5 if that zero is sharp. The strongest peak of energy loss can lie far higher. Over 8 eV ε₁ often grazes zero, so the plasmon can be many eV wide, and another zero could have counted. Its energy hasn't been tested against measurement."], "values": {"unscreened_plasma_energy_of_free_electrons_eV": 4.74, "least_unscreened_plasma_energy_over_polarisations_eV": 4.54, "polarisation_of_plasmon_and_onset": "along c", "lowest_plasmon_eV": 22.59, "interband_onset_eV": null, "reflectance_percent": {"450 nm": 54, "550 nm": 58, "633 nm": 60, "650 nm": 61}, "permittivity_at_633_nm": {"ε1": -6.5, "ε2": 19}, "interband_ε2": {"0.5 eV": 75, "0.75 eV": 47, "1 eV": 33, "1.25 eV": 27, "1.5 eV": 24, "2 eV": 18, "3 eV": 11, "5 eV": 5.1}, "plasmonic_quality_−ε1/ε2_at_633_nm": 0.34, "colour_CIELAB": {"L*": 81, "a*": 0, "b*": 4, "C*": 4}, "sunlight_absorbed_by_an_opaque_piece_percent": 37, "daylight_through_a_10_nm_film_percent": 26, "width_of_hyperbolic_range_eV": 0.0, "absorption_of_a_small_sphere_in_water_um2_per_um3": {"400 to 700 nm": 19, "700 to 1350 nm": 5.2}, "mean_interband_ε2_from_800_to_2500_nm": 38}, "structure": {"cell": {"a": 7.497, "c": 4.708}, "sites": [["Pd", "6h", 0.4763, 0.0948, 0.25], ["Ag", "2c", "1/3", "2/3", 0.25], ["Au", "6h", 0.0441, 0.8018, 0.25]], "relaxed_in": "r²SCAN", "starting_structure": "a calculated one from the Alexandria database"}, "ground_state": {"method": "r²SCAN", "program": "dft", "energy_above_hull_meV_per_atom": 37, "magnetic_order": "none"}, "notes_on_the_results": {"notes": ["The free electrons' plasma energy is 4.74 eV (4.5 across c and 5.1 along c). The plasmon is given for light polarised along c, where the crystal conducts best. That polarisation's ε₁ first rises through zero at 7.08 eV, but with an ε₂ of 2.8 that is too damped to count as a plasmon. With such a loss a zero counts only if its width is under a fifth of its energy, and this one's width is 4.80 eV. The lowest zero that is sharp, or has little loss, is the plasmon at 22.59 eV.", "For light polarised along c, the ε₂ of the transitions between bands is already over 1 at 0.3 eV, the lowest energy that is looked at, so no onset is given. A clear window, in which it stays under 1 just above the plasmon, is looked for only where the plasmon lies under 5 eV.", "At 633 nm, depending on the polarisation, it reflects 62% across c and 57% along c, a contrast of 5 points.", "The absorption of a small sphere of it in water has no strong, clear peak between 0.5 and 5 eV, but rises to 86 μm² per μm³ by 5 eV. The sphere's plasmon needs ε₁ near −3.5 and a small ε₂.", "From 6.33 eV to 7.08 eV, ε₁ is negative for one polarisation and positive for another. But to count as hyperbolic it has to be larger in size than ε₂ in both, and no such range is 0.05 eV wide. Within that stretch it comes nearest at 6.68 eV, where ε is 0.43 + 3.4i across c and −0.43 + 3.4i along c."]}, "run_times": {"this_property": ["r²SCAN single point with independent-particle optics (14 atoms, 324 k-points, 231 bands, k·p interpolation between the k-points): 7.9 min on 4 vCPUs (Intel Xeon)."]}}